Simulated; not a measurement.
{"material": "amorphous SiO₂/largely crystalline HfO₂ with an oxide layer of 75% Zr and 25% Ce", "family": "dipole layers between amorphous silica and largely crystalline hafnia", "design": {"dopant": "Ce", "codopant": "Zr", "share": 75}, "added_cations_1e14_per_cm2": {"Ce": 1.81, "Zr": 5.44}, "method": "Learned potentials made this structure. NEP89 quenched the two films, and PET-MAD relaxed them, and then, with every mass set to 25 u, melted the middle of the stack at 5000 K, held it at 3200 K for 4.5 ps, cooled it to 1400 K in 9 ps and then to 100 K, and relaxed it. r²SCAN at 500 eV (PAW, Γ point, dipole correction) then relaxed it for up to 12 steps, towards 0.12 eV/Å. Atoms tagged 0 stayed where the potentials put them, and those tagged 2 moved as one body. The undoped stacks' and crystalline oxides' values were calculated beforehand in the DFT code, with the same PAW files. A threshold shift is the vacuum step of a blank, which is the same stack with a layer of HfO₂, less this stack's.", "check_against_measurements": "This method missed its check: for six elements, differences between mean shifts were 0.32 V off, where 0.25 was allowed and predicting no change gives 0.44. That supports a large change's direction, and not its size. The other quantities are unchecked. No measured shift was compared for Ce. No measured shift was compared for Zr.", "limits": "There is no silicon channel, gate metal or fixed charge, and the layer was put at the interface by hand. The potentials have no explicit long-range electrostatics. PET-MAD's energies favour large dipoles more than r²SCAN's do, so it probably exaggerates differences between layers. The slab's free faces can set its gap. The melt's height is fixed by an assumed volume for each oxide, which the added thickness mostly repeats.", "note": "This is one small glass. Its step scatters from glass to glass by 0.6 to 1.2 V, depending on the layer, so only the mean of many is a prediction. A state's shares are as the DFT code divides it among the atoms, and another division would give other shares.", "zero_of_the_shifts": "The blank only adds HfO₂ to HfO₂, which should shift nothing, yet its vacuum step lies 0.26 ± 0.05 V from that of the stack with no layer, for an unknown cause. So the zero of these shifts is unsure by about that much, and those from the blank were mostly more negative than the measured ones.", "threshold_shift_of_all_cells_V": {"mean": -0.289, "standard_error": 0.06, "cells": 124, "mean_from_the_stack_with_no_layer": -0.02}, "r2SCAN": {"vacuum_step_hafnia_less_silica_eV": -0.424, "slab_gap_eV": 0.776, "highest_filled_state_shares": {"Si": 0.0, "O": 0.94, "Hf": 0.04, "Zr": 0.01, "Ce": 0.02}, "lowest_empty_state_shares": {"Si": 0.0, "O": 0.03, "Hf": 0.0, "Zr": 0.0, "Ce": 0.97}, "threshold_shift_V": -1.442, "largest_force_left_eV_per_angstrom": 0.082, "dopants": {"Ce": {"effective_coordination_number": 4.97, "oxygen_bond_angstrom": 2.219, "share_of_its_oxygens_on_Si": 0.36, "share_of_its_oxygens_on_Hf": 0.64}, "Zr": {"effective_coordination_number": 5.4, "oxygen_bond_angstrom": 2.08, "share_of_its_oxygens_on_Si": 0.36, "share_of_its_oxygens_on_Hf": 0.61}}, "Si_O_Si_bridges": 41, "oxygens_on_one_Si": 14, "O_O_bonds": 0}, "structure_from_the_learned_potentials": {"cell_angstrom": [10.5, 10.5, 29.0], "elements": "Si O O O O Si O Si O O O O O O O O Si O O O O Si Si O Si Si Si Si O O O O O O O O O Si O O O Si Si O O O Si O Si Si Si Si O O Si O O O O O O O Si Si O O Si Si O Si O O O O O O O Hf O O O O O O Hf Hf Hf Hf Hf Hf Hf O O Hf Hf Hf Hf Hf Hf Hf Hf Hf Hf O O O O O Hf O O O Hf O O Hf O O O O O O O O O O O O O Hf O O Hf O O O O O Hf O O O O O O O O Zr O O O O Zr O O Zr O O O O O O Zr O Ce Zr Ce Zr", "tags": "000001100110010111111111100010001000000110111110011101001001010011111110221112121112121112222121111112212212211121221112221222122211222211122112111111111111111111111111", "positions_angstrom": [[9.438, 1.567, 7.299], [3.667, 6.087, 7.459], [10.252, 8.343, 5.679], [7.912, 2.169, 7.452], [0.241, 3.894, 8.58], [10.126, 8.507, 12.242], [0.097, 2.53, 16.066], [0.986, 3.529, 7.207], [6.335, 0.138, 7.214], [6.035, 6.841, 12.365], [5.889, 1.037, 11.742], [3.45, 8.221, 8.982], [4.907, 9.695, 5.322], [1.715, 2.381, 10.075], [9.073, 8.654, 8.178], [2.76, 1.605, 12.374], [1.307, 4.925, 12.158], [6.649, 3.456, 11.106], [0.753, 5.454, 10.71], [7.179, 0.458, 14.133], [5.111, 5.739, 14.713], [5.98, 7.501, 10.843], [8.168, 3.376, 11.673], [2.72, 4.173, 11.827], [10.125, 4.942, 9.667], [6.342, 1.71, 7.569], [2.511, 9.424, 8.392], [1.383, 8.343, 5.882], [1.21, 8.749, 12.545], [2.467, 2.821, 7.329], [5.47, 8.047, 7.262], [5.261, 2.635, 6.753], [8.123, 3.836, 13.234], [9.355, 0.16, 6.518], [1.267, 4.969, 6.533], [10.402, 2.577, 6.443], [9.43, 6.233, 8.919], [3.481, 10.419, 5.734], [10.253, 1.352, 8.693], [1.87, 10.304, 9.568], [5.294, 6.635, 9.593], [2.72, 5.62, 6.212], [5.92, 1.044, 13.379], [9.022, 4.178, 10.574], [6.128, 1.699, 9.158], [5.079, 8.828, 11.098], [2.833, 2.718, 11.177], [7.583, 8.795, 5.933], [6.082, 9.27, 6.398], [5.759, 2.208, 10.616], [6.031, 6.95, 14.022], [8.946, 7.691, 9.494], [2.229, 6.995, 5.448], [0.265, 0.654, 11.282], [9.071, 9.065, 6.59], [2.196, 9.582, 5.163], [10.168, 1.352, 13.859], [1.453, 8.596, 7.488], [3.56, 4.339, 5.546], [7.483, 7.732, 10.224], [3.37, 10.364, 7.374], [9.97, 8.156, 10.661], [4.518, 7.212, 8.271], [3.714, 2.834, 6.232], [8.573, 1.806, 11.73], [0.334, 3.83, 12.819], [9.632, 0.811, 12.436], [8.949, 6.819, 14.67], [0.752, 8.998, 15.241], [0.827, 1.059, 9.855], [4.24, 2.66, 10.442], [3.457, 1.497, 5.303], [0.314, 9.862, 21.81], [3.819, 2.088, 22.018], [8.17, 3.305, 15.8], [5.51, 2.596, 13.889], [5.465, 3.719, 16.427], [7.318, 0.616, 23.399], [8.683, 7.961, 15.793], [7.313, 9.862, 21.812], [5.727, 0.702, 19.61], [2.131, 5.977, 19.852], [8.954, 0.722, 19.214], [5.565, 7.022, 23.83], [7.348, 4.648, 19.671], [3.817, 0.614, 23.397], [9.159, 2.131, 17.621], [5.609, 7.372, 18.658], [2.118, 7.357, 18.369], [2.066, 8.453, 22.295], [9.066, 3.206, 22.314], [9.064, 4.58, 23.784], [2.067, 1.766, 23.834], [7.374, 10.051, 19.699], [5.566, 8.452, 22.294], [0.326, 10.014, 19.581], [1.998, 2.161, 18.572], [6.65, 4.064, 14.837], [3.35, 2.037, 14.257], [3.836, 4.804, 19.733], [3.837, 10.114, 19.64], [7.315, 5.872, 23.409], [3.815, 5.873, 23.408], [5.611, 8.711, 20.198], [9.065, 7.021, 23.83], [5.564, 9.827, 23.761], [5.589, 5.968, 20.091], [2.064, 4.58, 23.783], [5.567, 3.204, 22.315], [3.883, 8.622, 18.257], [7.457, 6.102, 14.411], [6.224, 0.776, 16.842], [0.315, 5.872, 23.407], [4.065, 6.106, 18.074], [3.814, 4.612, 21.829], [0.317, 0.616, 23.398], [7.129, 8.842, 18.019], [0.468, 8.624, 18.118], [0.414, 6.076, 18.065], [0.315, 4.614, 21.828], [5.565, 4.581, 23.783], [7.316, 4.614, 21.828], [2.06, 8.698, 20.093], [0.316, 2.091, 22.019], [9.069, 9.825, 23.762], [2.064, 7.022, 23.828], [2.33, 0.94, 15.403], [3.816, 7.336, 22.013], [0.315, 7.335, 22.011], [9.066, 8.451, 22.295], [9.021, 5.957, 19.786], [9.042, 3.563, 20.292], [2.068, 3.205, 22.314], [9.067, 1.764, 23.836], [7.315, 7.335, 22.012], [7.318, 2.09, 22.02], [0.213, 3.275, 18.412], [7.439, 3.04, 18.321], [0.241, 4.792, 19.728], [5.569, 1.765, 23.837], [2.067, 9.827, 23.763], [2.115, 3.441, 20.197], [9.084, 8.772, 20.102], [3.811, 9.861, 21.81], [0.646, 0.752, 17.829], [8.925, 0.387, 16.413], [7.143, 6.089, 18.051], [5.476, 2.2, 18.057], [3.559, 8.233, 13.674], [4.534, 0.31, 13.81], [2.005, 0.716, 19.995], [3.429, 3.649, 17.975], [0.424, 0.38, 15.69], [2.829, 3.774, 15.044], [9.886, 5.6, 15.161], [9.887, 3.593, 14.595], [3.705, 1.081, 18.174], [9.164, 9.771, 12.607], [5.454, 3.43, 19.972], [1.627, 6.085, 13.186], [2.483, 6.688, 16.201], [9.532, 7.348, 13.24], [3.759, 4.987, 16.257], [6.142, 8.341, 14.796], [3.393, 9.555, 12.172], [1.858, 7.559, 14.457], [9.112, 7.289, 18.059], [7.224, 9.859, 15.867]]}, "structure_after_r2SCAN": {"cell_angstrom": [10.5, 10.5, 29.0], "elements": "Si O O O O Si O Si O O O O O O O O Si O O O O Si Si O Si Si Si Si O O O O O O O O O Si O O O Si Si O O O Si O Si Si Si Si O O Si O O O O O O O Si Si O O Si Si O Si O O O O O O O Hf O O O O O O Hf Hf Hf Hf Hf Hf Hf O O Hf Hf Hf Hf Hf Hf Hf Hf Hf Hf O O O O O Hf O O O Hf O O Hf O O O O O O O O O O O O O Hf O O Hf O O O O O Hf O O O O O O O O Zr O O O O Zr O O Zr O O O O O O Zr O Ce Zr Ce Zr", "tags": "000001100110010111111111100010001000000110111110011101001001010011111110221112121112121112222121111112212212211121221112221222122211222211122112111111111111111111111111", "positions_angstrom": [[9.438, 1.567, 7.299], [3.667, 6.087, 7.459], [10.252, 8.343, 5.679], [7.912, 2.169, 7.452], [0.241, 3.894, 8.58], [10.209, 8.551, 12.131], [0.16, 2.559, 15.912], [0.986, 3.529, 7.207], [6.335, 0.138, 7.214], [6.042, 6.859, 12.28], [5.819, 1.05, 11.654], [3.45, 8.221, 8.982], [4.907, 9.695, 5.322], [1.739, 2.411, 10.022], [9.073, 8.654, 8.178], [2.846, 1.685, 12.301], [1.374, 4.971, 12.065], [6.638, 3.484, 11.048], [0.775, 5.504, 10.644], [7.244, 0.448, 13.95], [5.159, 5.757, 14.592], [6.024, 7.525, 10.782], [8.163, 3.368, 11.59], [2.792, 4.259, 11.69], [10.136, 4.955, 9.645], [6.342, 1.71, 7.569], [2.511, 9.424, 8.392], [1.383, 8.343, 5.882], [1.294, 8.823, 12.4], [2.467, 2.821, 7.329], [5.47, 8.047, 7.262], [5.261, 2.635, 6.753], [8.171, 3.833, 13.14], [9.355, 0.16, 6.518], [1.267, 4.969, 6.533], [10.402, 2.577, 6.443], [9.43, 6.233, 8.919], [3.481, 10.419, 5.734], [10.253, 1.352, 8.693], [1.89, 10.329, 9.558], [5.325, 6.639, 9.566], [2.72, 5.62, 6.212], [5.954, 1.055, 13.284], [9.036, 4.183, 10.533], [6.158, 1.667, 9.145], [5.155, 8.879, 11.0], [2.875, 2.784, 11.09], [7.583, 8.795, 5.933], [6.082, 9.27, 6.398], [5.747, 2.242, 10.556], [6.069, 6.971, 13.923], [8.981, 7.694, 9.473], [2.229, 6.995, 5.448], [0.294, 0.722, 11.263], [9.071, 9.065, 6.59], [2.196, 9.582, 5.163], [10.112, 1.402, 13.76], [1.453, 8.596, 7.488], [3.56, 4.339, 5.546], [7.536, 7.74, 10.212], [3.37, 10.364, 7.374], [10.059, 8.197, 10.561], [4.518, 7.212, 8.271], [3.714, 2.834, 6.232], [8.525, 1.786, 11.608], [0.43, 3.85, 12.715], [9.598, 0.829, 12.351], [9.008, 6.86, 14.512], [0.745, 9.047, 15.028], [0.85, 1.092, 9.834], [4.249, 2.713, 10.299], [3.457, 1.497, 5.303], [0.333, 9.912, 21.564], [3.837, 2.138, 21.772], [8.238, 3.404, 15.703], [5.584, 2.604, 13.788], [5.448, 3.715, 16.231], [7.336, 0.666, 23.153], [8.727, 8.024, 15.602], [7.332, 9.912, 21.566], [5.74, 0.741, 19.378], [2.159, 6.038, 19.632], [8.966, 0.768, 19.03], [5.584, 7.073, 23.584], [7.36, 4.699, 19.438], [3.835, 0.664, 23.151], [9.17, 2.193, 17.477], [5.629, 7.409, 18.42], [2.126, 7.408, 18.153], [2.084, 8.503, 22.048], [9.085, 3.256, 22.068], [9.083, 4.63, 23.537], [2.086, 1.816, 23.588], [7.38, 10.094, 19.483], [5.585, 8.503, 22.048], [0.341, 10.061, 19.366], [2.01, 2.206, 18.359], [6.71, 4.1, 14.726], [3.418, 2.072, 14.197], [3.85, 4.855, 19.509], [3.843, 10.151, 19.404], [7.334, 5.923, 23.163], [3.834, 5.923, 23.162], [5.635, 8.757, 19.948], [9.084, 7.072, 23.583], [5.583, 9.877, 23.515], [5.608, 6.023, 19.862], [2.082, 4.63, 23.537], [5.585, 3.255, 22.069], [3.898, 8.666, 18.02], [7.516, 6.145, 14.259], [6.218, 0.823, 16.617], [0.334, 5.922, 23.161], [4.097, 6.147, 17.848], [3.832, 4.663, 21.583], [0.335, 0.666, 23.151], [7.148, 8.891, 17.783], [0.493, 8.686, 17.888], [0.431, 6.129, 17.852], [0.333, 4.664, 21.582], [5.584, 4.631, 23.537], [7.335, 4.665, 21.582], [2.085, 8.751, 19.853], [0.335, 2.141, 21.773], [9.087, 9.875, 23.516], [2.083, 7.072, 23.582], [2.337, 0.948, 15.238], [3.834, 7.386, 21.766], [0.333, 7.386, 21.765], [9.085, 8.502, 22.048], [9.027, 5.997, 19.56], [9.058, 3.596, 20.029], [2.086, 3.255, 22.068], [9.085, 1.815, 23.59], [7.334, 7.386, 21.765], [7.336, 2.141, 21.774], [0.238, 3.328, 18.202], [7.422, 3.064, 18.128], [0.259, 4.851, 19.498], [5.587, 1.815, 23.59], [2.085, 9.878, 23.517], [2.139, 3.496, 19.96], [9.094, 8.807, 19.85], [3.83, 9.911, 21.563], [0.647, 0.798, 17.641], [8.93, 0.436, 16.263], [7.158, 6.122, 17.809], [5.478, 2.236, 17.866], [3.623, 8.282, 13.52], [4.58, 0.31, 13.741], [2.02, 0.765, 19.779], [3.412, 3.702, 17.748], [0.414, 0.417, 15.544], [2.808, 3.817, 14.858], [9.942, 5.652, 15.021], [9.955, 3.639, 14.475], [3.709, 1.121, 17.947], [9.198, 9.771, 12.496], [5.45, 3.474, 19.74], [1.704, 6.142, 13.071], [2.489, 6.732, 16.024], [9.629, 7.359, 13.089], [3.761, 5.017, 16.08], [6.15, 8.355, 14.702], [3.476, 9.631, 12.066], [1.902, 7.629, 14.318], [9.13, 7.354, 17.857], [7.247, 9.882, 15.731]]}, "run_times": ["melt and quench of 2 cells with the learned potential PET-MAD, 64 runs (168 atoms): 2,177 to 7,781 s each on 4 vCPUs (AMD EPYC, Intel Xeon).", "r²SCAN relaxation, 128 runs (168 atoms): 385 to 3,536 s each on 16 vCPUs (AMD EPYC, Intel Xeon).", "HSE06 single point, 4 runs (168 atoms): 550 to 2,776 s each on 16 vCPUs (AMD EPYC, Intel Xeon)."]}